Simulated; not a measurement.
{"formula": "HfNbO4", "space_group": "I4_1md", "property": "dielectric response", "method": {"name": "PBEsol+U (U = 3.5 eV on Nb) perturbation theory, at 0 K, in its magnetic order and averaged over that order's domains", "program": "dft", "known_error": "In our tests of PBEsol on magnetic insulators, nearly all with a U, the electronic permittivity was typically 17% above the measured one (17 crystals, whose mean errors ran from 5 to 40%), and the static one typically 15% off, mostly too high, and at worst by about 43% (19, many measured at room temperature), but no tested crystal had a moment on a 4d or 5d metal."}, "notes": ["The indices and the reflectance, at normal incidence, hold well below the gap and above the vibrations, and the polarisability is by Clausius and Mossotti's relation. A single permittivity is a mean over directions, and the single index and the reflectance follow from the mean electronic permittivity. The principal indices are listed lowest first, and the birefringence is their spread.", "Tensors have x along a and y in the plane of a and b, and a Born tensor is that of the atom at its site's listed position, with a row for each direction of the field. An element's sites are numbered in the structure's order.", "The listed frequencies are harmonic, at Γ and transverse, with each degenerate set given once. Stability away from Γ wasn't calculated.", "The static permittivity is for a cell that keeps its shape, so it leaves out any part from a piezoelectric strain.", "The values leave out spin–orbit coupling.", "The remaining notes are on the crystal's structure and ground state.", "r²SCAN can choose the wrong magnetic order, or give one to a crystal that really has none."], "caution": "The crystal's structure or ground state is in some doubt; see the notes after the results.", "values": {"static_permittivity": 32.7, "electronic_permittivity": 5.39, "ionic_permittivity": 27.3, "refractive_index": 2.32, "principal_refractive_indices": [2.296, 2.296, 2.371], "birefringence": 0.075, "reflectance_below_the_gap": 0.158, "electronic_polarisability_Å3_per_formula_unit": 10.4, "static_permittivity_tensor": [[34.5, 0, 0], [0, 34.5, 0], [0, 0, 29.1]], "electronic_permittivity_tensor": [[5.27, 0, 0], [0, 5.27, 0], [0, 0, 5.62]], "born_charges_e": [{"site": "Hf", "mean": 5.94, "tensor": [[4.93, 0, 0], [0, 6.27, 0], [0, 0, 6.63]]}, {"site": "Nb", "mean": 5.52, "tensor": [[4.34, 0, 0], [0, 7.09, 0], [0, 0, 5.14]]}, {"site": "O1", "mean": -2.93, "tensor": [[-1.29, 0, 0], [0, -4.69, 0.04], [0, -0.17, -2.83]]}, {"site": "O2", "mean": -2.8, "tensor": [[-1.32, 0, 0], [0, -4.02, 0.08], [0, 0.19, -3.06]]}], "infrared_active_frequencies_cm-1": [91, 174, 198, 207, 243, 275, 299, 413, 455, 464, 474, 529, 596, 676], "permittivity_that_each_adds": [2.53, 3.77, 4.17, 4.54, 4.03, 0.61, 3.6, 0.04, 0.19, 2.54, 0.95, 0.34, 0.0, 0.01], "other_optical_frequencies_cm-1": [97, 124, 228, 231, 270, 366, 419, 455, 679, 786], "highest_polar_longitudinal_frequency_cm-1": 756}, "structure": {"cell": {"a": 6.786, "c": 6.414}, "sites": [["Hf", "4a", 0, 0, 0], ["Nb", "4a", 0, 0, 0.5034], ["O", "8b", 0, 0.2944, 0.4991], ["O", "8b", 0, 0.3047, 0.0039]], "relaxed_in": "r²SCAN", "starting_structure": "a calculated one from the Alexandria database"}, "ground_state": {"method": "r²SCAN", "program": "dft", "energy_above_hull_meV_per_atom": 87, "magnetic_order": "antiferromagnetic"}, "notes_on_the_results": {"notes": ["In r²SCAN the gap is under 0.3 eV, so the crystal was relaxed again in PBEsol+U, with a U of 3.5 eV on Nb. These results are for that crystal, and the structure that is given is the one from which it began. The new cell is 0.3% smaller, and its gap on the k-mesh is 1.56 eV.", "Of the 27.3 that the ions add to the mean permittivity, 4.54 comes from the vibration at 207 cm⁻¹ (kinetic energy 56% O and 40% Nb), 4.17 from that at 198 cm⁻¹ (86% O and 12% Hf) and 4.03 from that at 243 cm⁻¹ (43% Hf, 41% O and 16% Nb). The lowest vibration that adds 0.1 or more is at 91 cm⁻¹ (47% Hf, 29% Nb and 24% O), and adds 2.53. The polar vibrations' mean frequency, weighted by what each adds and taken over inverse squares, is 187 cm⁻¹.", "The lowest optical vibration's kinetic energy is 47% Hf, 29% Nb and 24% O, and the highest one's 100% O.", "The remaining notes are on the crystal's structure and ground state.", "Against the structure on which the magnetic orders were first compared, the lowest one's relaxation strains the crystal by up to 1.0% and shifts atoms by up to 0.07 Å.", "Without a U, the gap in r²SCAN of a compound with moments on an open d shell can be several times too narrow."]}, "run_times": {"this_property": ["PBEsol+U single point, 4 runs (24 atoms, spin-polarised): from 15 s (18 k-points, light settings) to 41 s (32 k-points) on 4 vCPUs (AMD EPYC), summing to 1.8 min.", "PBEsol+U single point (24 atoms, 128 k-points, spin-polarised): 28 s on 16 vCPUs (AMD EPYC).", "PBEsol+U search for the lowest filling of the orbitals, 2 runs (24 atoms, 16 k-points, spin-polarised, light settings): 15 s to 2.9 min each on 4 vCPUs (AMD EPYC).", "PBEsol+U relaxation (24 atoms, 32 k-points, spin-polarised, 6 steps): 24 s on 16 vCPUs (AMD EPYC).", "PBEsol+U single point with band energies, 2 runs (24 atoms, 128 k-points, spin-polarised): 37 s (bands at 45 k-points) and 54 s (bands at 76 k-points) on 16 vCPUs (AMD EPYC).", "PBEsol+U DFPT Γ-point phonons, permittivity and Born charges with their ground state (24 atoms, 63 k-points, 128-point k-mesh for the field's response in a reduced basis, spin-polarised): 1.7 h on 16 vCPUs (AMD EPYC).", "Together these used 28 vCPU-hours."]}}